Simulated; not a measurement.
{"material": "amorphous Hf₆₂Si₃₈ oxynitride with 37% N", "nominal_atomic_percent": {"Hf": 23.07, "N": 23.23, "O": 39.56, "Si": 14.14}, "how_its_cells_were_made": "The learned potential PET-MAD-S 1.6 cooled 6 melts of about 100 atoms (starting temperature 4200 to 4500 K) at 93 to 98 K/ps, with its pressure corrected to DFT's, to 45% of their starting temperature, and then to 300 K in a few ps. VASP, in r²SCAN+rVV10 without spin, then relaxed each glass's atoms and volume at 0 K. Springs kept the hot anions from pairing. So fast a quench leaves more disorder than a real glass has, and the composition may really crystallise or unmix.", "cell": "Number 4 of 6. One cell's values scatter about the glass's.", "atoms_in_the_cell": {"Hf": 24, "N": 24, "O": 40, "Si": 14}, "structure": {"method": "A learned potential's quench, last relaxed in r²SCAN+rVV10 by our DFT code.", "cubic_cell_side_angstrom": 10.72, "positions_angstrom": {"Hf": [[7.02, 4.83, 0.95], [0.89, 8.03, 10.51], [6.28, 8.44, 1.26], [1.55, 2.99, 5.24], [3.07, 3.01, 1.62], [10.1, 4.89, 9.98], [3.38, 0.26, 7.08], [8.76, 1.62, 8.09], [1.73, 2.31, 9.16], [4.1, 5.43, 10.21], [0.98, 8.52, 2.99], [2.5, 6.13, 5.39], [7.86, 3.28, 4.67], [10.62, 10.44, 5.07], [5.07, 5.07, 3.64], [10.51, 5.34, 2.6], [5.06, 2.59, 9.03], [4.94, 2.3, 5.05], [5.47, 8.29, 5.99], [0.37, 0.51, 1.31], [5.94, 1.3, 2.04], [3.56, 10.49, 0.4], [6.56, 9.7, 8.5], [8.65, 8.03, 4.14]], "N": [[0.52, 6.36, 9.32], [5.12, 9.4, 10.06], [4.12, 5.02, 1.67], [9.62, 6.53, 6.91], [0.79, 4.95, 5.08], [7.02, 7.72, 8.11], [8.01, 5.51, 9.73], [4.29, 9.21, 7.52], [7.3, 7.46, 5.49], [7.1, 5.29, 7.24], [2.72, 7.01, 3.32], [4.6, 6.25, 5.84], [8.01, 0.21, 9.33], [9.2, 4.52, 1.19], [1.6, 4.49, 2.12], [7.03, 2.76, 8.57], [0.07, 8.72, 8.59], [7.78, 8.46, 10.46], [10.65, 8.34, 4.64], [6.49, 10.17, 6.46], [6.56, 1.34, 4.16], [5.95, 3.97, 5.36], [0.16, 7.09, 1.69], [4.0, 0.54, 2.39]], "O": [[5.69, 4.12, 10.4], [6.06, 6.66, 0.13], [0.16, 1.68, 5.11], [9.33, 3.7, 8.46], [7.2, 10.46, 1.26], [2.57, 6.65, 0.46], [4.24, 8.79, 1.72], [0.58, 3.42, 10.2], [3.34, 0.92, 8.96], [8.08, 1.69, 6.1], [1.59, 7.01, 6.87], [2.58, 9.03, 9.74], [7.8, 8.0, 2.42], [3.17, 1.21, 5.09], [9.15, 4.05, 5.88], [4.1, 6.94, 8.95], [1.42, 10.39, 6.84], [2.01, 10.03, 4.06], [9.95, 9.85, 0.35], [1.91, 2.69, 7.19], [5.43, 7.03, 2.96], [4.44, 8.94, 4.43], [4.8, 1.76, 7.03], [10.52, 10.44, 2.97], [3.23, 3.55, 10.07], [7.3, 2.75, 1.35], [1.69, 9.6, 1.23], [4.65, 4.38, 7.96], [9.65, 10.62, 6.98], [3.31, 4.13, 4.77], [9.64, 1.76, 0.84], [4.94, 1.52, 0.22], [9.27, 5.95, 4.18], [1.88, 1.9, 3.06], [2.08, 1.4, 0.45], [8.52, 10.13, 4.62], [6.93, 4.72, 3.01], [9.23, 2.92, 3.24], [0.19, 0.89, 8.91], [4.76, 2.93, 2.96]], "Si": [[7.38, 0.35, 5.36], [2.61, 5.86, 1.9], [8.36, 10.02, 0.01], [7.3, 7.07, 9.68], [4.15, 8.01, 3.15], [0.19, 10.25, 7.95], [7.73, 4.3, 8.46], [3.98, 8.54, 9.05], [5.49, 5.01, 6.68], [0.26, 7.2, 7.84], [2.81, 0.61, 3.56], [9.96, 5.42, 5.61], [7.86, 6.8, 6.92], [8.91, 2.9, 1.66]]}}, "density": {"method": "The volume that VASP's r²SCAN+rVV10 gave after the learned potential's quench.", "known_error": "It was 4% from the measured density (root mean square) in 45 oxide glasses and dense films.", "g_per_cm3": 7.62}, "thermal_conductivity": {"method": "Calculated by the harmonic theory of Allen and Feldman, in r²SCAN+rVV10 without spin, by our plane-wave PAW DFT code. That relaxed the cell's atoms again at its volume, to 0.003 eV/Å, and found its force constants by perturbation theory, at 500 eV and Γ. They were interpolated to 4×4×4 wavevectors, with the long-ranged forces of the Born charges. A mode's diffusivity sums its couplings to the others by the heat flux, and we gave that sum's delta function a Gaussian's standard deviation of 1.3 meV, which is four spacings of the lower half of the modes. The modes have Bose–Einstein statistics, and the structure is frozen at every temperature. Anharmonicity, the long free paths of sound waves, any electrons' heat and a film's interfaces are left out.", "known_error": "It usually reads low, and it failed its check on films. For about 55 bulk oxide glasses at room temperature, it gave a median 0.8 of the measured value, and 0.65 to 1.1 for eight in ten. About a quarter of those were measured as diffusivities, which we multiplied by our own heat capacities. For 19 oxide and nitride films the median was 0.8 too, but that range was 0.5 to 1.6, and it predicted the changes between one laboratory's films no better than assuming none. In–Zn and In–Ga–Zn oxides read 0.45 to 0.75, and no oxide of Hf or Zr could be checked. Other temperatures are nearly unchecked, and the cold values can be much lower still, as Si₃N₄'s was at 100 K.", "at_300_k_w_per_m_k": 0.709, "along_x_y_and_z_at_300_k_w_per_m_k": [0.7, 0.703, 0.726], "by_temperature_w_per_m_k": {"100 K": 0.351, "150 K": 0.477, "200 K": 0.576, "250 K": 0.652, "300 K": 0.709, "400 K": 0.787, "500 K": 0.834, "600 K": 0.864}}, "dielectric_response": {"method": "Perturbation theory in r²SCAN+rVV10 by our DFT code, on a shifted 2×2×2 mesh, with the ions' part from the harmonic modes at Γ. One soft mode can dominate that part in a cell.", "known_error": "These weren't themselves checked against measurements. In 356 oxide cells both constants were a median 2% above those of a method in VASP, whose static constant erred by about 25% against measured oxides. That one was 1.6 to 1.8 times too high for five of nine films with much La or Zr, and only 0.4 to 0.6 of the four highest measured constants, those of Nb₂O₅, SrTa₂O₆, LaLuO₃ and a bismuth borate.", "electronic_dielectric_constant": 4.69, "static_dielectric_constant": 19.1, "mean_born_charges_e": {"Hf": 4.83, "N": -2.82, "O": -2.4, "Si": 3.42}}, "run_times": ["r²SCAN+rVV10 relaxation, perturbation theory with a field and Allen–Feldman sums in our DFT code (102 atoms): 770 s on 16 vCPUs (AMD EPYC)."]}